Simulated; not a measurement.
{"formula": "Ni2CoS4", "space_group": "Fd-3m", "property": "band gap", "method": {"name": "HSE06, without phonons or spin–orbit coupling", "program": "dft", "known_error": "In our tests HSE06 left no gap in two magnets that are measured to have one of about 1 eV or more."}, "notes": ["The calculation keeps the crystal's symmetry, so it could miss a gap that needs orbitals or charges to order, or atoms to pair.", "The remaining notes are on the crystal's structure and ground state.", "A real form can lie above another if it is made at high pressure or temperature. DFT can also misrank two forms, as r²SCAN puts rutile above anatase, and hcp Co above bcc.", "Without a U, r²SCAN can turn an insulating sulfide or selenide with moments into a metal, as r²SCAN did GaV₄S₈ in our tests, though most such metals had no gap in HSE06 either.", "r²SCAN can give a metal moments that are too large, or that the real one lacks, and can choose the wrong order."], "caution": "The crystal's structure or ground state is in some doubt; see the notes after the results.", "values": {"band_gap_eV": 0.0}, "measured": ["Measured: band gap 0 eV (spinel, metallic, no gap)."], "structure": {"origin_choice": 2, "cell": {"a": 9.505}, "sites": [["Ni", "16c", 0, 0, 0], ["Co", "8b", 0.375, 0.375, 0.375], ["S", "32e", 0.242, 0.242, 0.242]], "relaxed_in": "r²SCAN", "starting_structure": "a calculated one from the Materials Project"}, "ground_state": {"method": "r²SCAN", "program": "dft", "energy_above_hull_meV_per_atom": 38, "band_gap_eV": 0.0, "magnetic_order": "ferrimagnetic"}, "notes_on_the_results": {"notes": ["It isn't counted as a half-metal in HSE06: the majority spin has a gap of 1.58 eV, but the Fermi level lies at or beyond its lower edge.", "The remaining notes are on the crystal's structure and ground state.", "The crystal lies 38 meV per atom above another structure of this formula, one from the Materials Project in space group Imma."]}, "run_times": {"this_property": ["HSE06 single point with band energies, 2 runs (14 atoms, 4×4×4 k-mesh, bands at 3 k-points, spin-polarised): 2.6 to 3.5 min each on 16 vCPUs (AMD EPYC).", "PBEsol+U single point, 6 runs (14 atoms, 16 k-points, spin-polarised): 6 to 11 s each on 4 vCPUs (AMD EPYC), summing to 51 s.", "PBEsol+U search for the lowest filling of the orbitals (14 atoms, 16 k-points, spin-polarised, light settings): 10 s on 4 vCPUs (AMD EPYC).", "Together these used 1.7 vCPU-hours."]}}